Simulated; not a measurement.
{"formula": "CeNpBr6", "space_group": "C2/m", "property": "band gap", "method": {"name": "HSE06, without phonons or spin–orbit coupling", "program": "dft", "known_error": "We have no test on such magnets, and in our tests on four magnetic dioxides of actinides HSE06 missed the measured gap by 0.3 eV on average."}, "notes": ["Whether the gap is direct is judged in the zone of the magnetic cell, which is twice as large as the crystal's primitive cell and folds its bands.", "HSE06 with spin–orbit coupling isn't set up here for magnets.", "Spin–orbit coupling, which is left out, splits a partly filled f shell, and may change this gap markedly.", "The remaining notes are on the crystal's structure and ground state.", "r²SCAN leaves the 4f electron of trivalent Ce at the Fermi level, which can make an insulator a metal. A partly filled 4f shell has several states in r²SCAN, and a calculation can end in one that is up to 0.1 eV per atom above the lowest.", "A partly filled 5f shell has several states in r²SCAN, and a calculation can end in one that is up to 0.1 eV per atom above the lowest, with another gap and another ranking of the magnetic orders.", "The ground state's moments on neptunium are the spins alone, without the orbital moments that spin–orbit coupling brings. The real moments on neptunium, and their order, may be quite different, or they may vanish.", "r²SCAN puts the filled 5f levels of neptunium too high and the empty ones too low, so the real gap may be much wider than r²SCAN's, as it was by 1.5 to 2 eV in our tests of three dioxides.", "r²SCAN+rVV10 can choose the wrong magnetic order, or give one to a crystal that really has none."], "values": {"band_gap_eV": 3.38, "gap_type": "direct", "least_direct_gap_eV": 3.38, "band_gap_with_spin_orbit_eV": null}, "structure": {"cell": {"a": 7.21, "b": 11.67, "c": 7.211, "beta": 106.46}, "sites": [["Ce", "2a", 0, 0, 0], ["Np", "2d", 0, 0.5, 0.5], ["Br", "4i", 0.2497, 0, 0.7479], ["Br", "8j", 0.2472, 0.3331, 0.7488]], "relaxed_in": "r²SCAN+rVV10", "starting_structure": "a calculated one from the Alexandria database"}, "ground_state": {"method": "r²SCAN+rVV10", "program": "dft", "energy_above_hull_meV_per_atom": 99, "band_gap_eV": 1.09, "magnetic_order": "antiferromagnetic"}, "run_times": {"this_property": ["HSE06 single point with band energies, with its SCF unconverged, 2 runs (16 atoms, 12 k-points, bands at 8 k-points, spin-polarised): 95 s to 9.5 min each on 16 vCPUs (Intel Xeon).", "PBEsol+U single point, with its SCF unconverged (16 atoms, 4 k-points, spin-polarised): 25 s on 4 vCPUs (AMD EPYC).", "PBEsol+U single point, 2 runs (16 atoms, 4 k-points, spin-polarised): 8 to 26 s each on 4 vCPUs (AMD EPYC).", "PBEsol+U search for the lowest filling of the orbitals (16 atoms, 4 k-points, spin-polarised, light settings): 67 s on 4 vCPUs (AMD EPYC).", "HSE06 single point with band energies (16 atoms, 12 k-points, bands at 8 k-points, spin-polarised): 10 min on 16 vCPUs (Intel Xeon).", "Together these used 5.9 vCPU-hours."]}}